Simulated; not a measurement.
{"fragment": "CH2OH", "formula": "CH3O", "face": "TiN(100)", "about": "Part of a network of reactions for the thermal atomic layer deposition of TiN on itself. The slab was cut from the crystal at rev-vdW-DF2's lattice (a = 4.230 Å), and is 6.4 Å thick, with its lowest 50% of atoms held and N and Ti outermost. In rev-vdW-DF2 it had the lowest surface energy of 6 endings with the film's own formula, of 6 low-index faces that aren't polar, each in its smallest cell. In rev-vdW-DF2's tests of this slab with Cl, CO and an adatom, a finer k-mesh than the energies' moved an energy of adsorption by up to 0.03 eV (1.4%), a wider cell (where the site was the same) by 0.010 eV (0.5%), and more held layers by 0.12 eV (6.2%), where the percentages are of those energies' mean size. Its low work function can bring the program's warning of density in the vacuum, but 7.5 Å more vacuum moved the energies of NH₃, NH₂ and Br by under 0.001 eV (0.1% of their binding). Vibrations are taken on a rigid slab, so by the reduced mass the stretch of a bond to one of its N, other than H's, can be a quarter or more too low.", "method": "Plane-wave PAW DFT. rev-vdW-DF2 made the structures and vibrations, from starts that learned potentials proposed, and r²SCAN+rVV10, optB88-vdW and RPBE are single points on those structures. optB88-vdW is close kin to rev-vdW-DF2, so their agreement shows little, and RPBE has no dispersion, so it binds large fragments too weakly. A star marks what is adsorbed. Each fragment is alone in its cell on a clean face, where a film that grows is crowded and rough. Energies are electronic, with no zero-point energy unless they say so. The slab is Ti48N48, with its lowest 48 atoms held, in a cell of 1.07 nm² by 22.5 Å, with a dipole correction. Its k-mesh is 2×2 shifted for structures and 3×3 for energies, which are extrapolated from a Gaussian smearing of 0.2 eV. Each energy had a search for lower electronic states. rev-vdW-DF2's also tested for a magnet, and the other methods have spin only where it found one. Free molecules and solids were relaxed in rev-vdW-DF2 too, in cells and meshes of their own, and each method has one cutoff for them and the slab. Atoms count as bonded within 1.22 times the sum of their covalent radii plus 0.1 Å, and hollows of different stacking aren't told apart. Wavenumbers are with the slab held still, so by the reduced mass the stretch of a bond to one of its atoms is too low, by up to about half where that atom is much the lighter.", "search": "The learned potential PET-MAD relaxed 40 starts, which were made by docking it at random sites. It then tried 16 changes to the lowest. Another learned potential relaxed 96 more starts. DFT relaxed 2 of the proposed structures.", "known_errors": ["Against 9 binding energies of H, O and small molecules on Ru, Rh and Ir, derived from measurements, the mean absolute error was 0.33 eV (29% of the mean size) in rev-vdW-DF2, 0.49 (43%) in r²SCAN+rVV10, 0.33 (29%) in optB88-vdW and 0.29 (25%) in RPBE. In rev-vdW-DF2, all of them were too strong. RPBE's error is mostly that of NH₃ and two alkanes, which it binds too weakly or not at all. In rev-vdW-DF2, 7 differences between them of over 0.2 eV (0.61 on average) were 25% off, and 100% had the right sign. So rev-vdW-DF2 missed our pass mark (0.2 eV and 25%, with differences under 50% off and 85% right in sign). Trends between faces are barely tested. No measured case had a halogen, a precursor or a large ligand, or was on Mo or a compound.", "A random 75 early fragments were searched again, about three times as hard and from another seed. In rev-vdW-DF2 that found a state over 0.1 eV lower (3% of a mean formation energy) in 6 of them, by at most 0.8 eV. The larger ones among them had had about 50 to 65 starts on PET-MAD, where later ones have 112."], "formation_energy_eV": {"reaction": "CH4(g) + H2O(g) → CH2OH* + 1.5 H2(g)", "rev-vdW-DF2": 1.2, "r²SCAN+rVV10": 1.13, "optB88-vdW": 1.06, "RPBE": 1.93, "range": "0.87 eV, 65% of their mean size (0.14 eV without RPBE)", "signs": "agree"}, "in_rev-vdW-DF2": {"bonded": "C to 1 Ti; O to 1 Ti", "bonds_to_the_slab_Å": {"C1–Ti(s)": [2.25], "O4–Ti(s)": [2.22]}, "own_bonds_Å": {"C1–H2": 1.1, "C1–H3": 1.1, "C1–O4": 1.5, "O4–H5": 0.97}, "bader_charge_e": -0.57, "bader_charges_e": {"C1": 0.04, "H2": -0.03, "H3": -0.04, "O4": -1.09, "H5": 0.54}, "work_function_eV": {"clean": 3.17, "with_it": 3.11}, "d_band_centre_of_the_bonded_atoms_when_clean_eV": 0.79, "largest_move_of_a_slab_atom_Å": 0.19, "wavenumbers_cm-1": "132 171 182 279 322 423 531 797 1068 1147 1216 1400 2888 2946 3657", "structure_Å": "C1 0.00 0.00 2.15; H2 0.19 0.87 2.80; H3 -0.71 -0.67 2.66; O4 1.30 -0.74 2.05; H5 1.38 -1.38 2.77; Ti(s) -0.62 0.45 0.04; Ti(s) 1.84 -1.19 -0.05"}, "run_times": ["a search for a fragment's poses with the learned potential PET-MAD (101 atoms): 297 s on 16 vCPUs (Intel Xeon).", "relaxations with a learned potential, and not DFT (101 atoms): 15 s on one shared H100.", "rev-vdW-DF2 relaxation of a slab, 3 runs (96 to 101 atoms): 56 to 97 s each on 16 vCPUs (AMD EPYC, Intel Xeon).", "rev-vdW-DF2 single point on a slab, with a search for lower electronic states, 3 runs (96 to 101 atoms): 50 to 361 s each on 16 vCPUs (AMD EPYC, Intel Xeon).", "r²SCAN+rVV10 single point on a slab, with a search for lower electronic states, 2 runs (96 to 101 atoms): 131 to 202 s each on 16 vCPUs (AMD EPYC, Intel Xeon).", "optB88-vdW single point on a slab, with a search for lower electronic states, 2 runs (96 to 101 atoms): 58 to 105 s each on 16 vCPUs (AMD EPYC, Intel Xeon).", "RPBE single point on a slab, with a search for lower electronic states, 2 runs (96 to 101 atoms): 47 to 101 s each on 16 vCPUs (AMD EPYC, Intel Xeon).", "rev-vdW-DF2 force constants of an adsorbate by finite differences in the DFT code (101 atoms): 593 s on 16 vCPUs (AMD EPYC)."]}